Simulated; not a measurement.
{"formula": "NiRh4ZnIn2", "space_group": "P4/mmm", "property": "magnetocrystalline anisotropy and orbital moments", "method": {"name": "r²SCAN with spin–orbit coupling, in the projected form, by second variation, summed by tetrahedra", "program": "dft", "known_error": "On 20 ferromagnetic metals in our tests, given their measured structures and orders, it had the measured easy direction for 16 and the anisotropy constant within a factor of two for 10, but another order can reverse its sign. r²SCAN has no unique form for spins that can tilt. On 60 random magnets with small cells, in the DFT code but with smearing, older PAW data and coarser k-meshes, the spin–orbit part in its multicollinear form, which we trust less, differed from the projected form's by a median of 21%, and had the other sign for 6. In the projected form, second variation came within 10% of self-consistent runs for 56 of the 58 of those that had both."}, "notes": ["The anisotropy is for 0 K, and includes the dipolar energy. We haven't tested the orbital moments against measurements.", "The remaining notes are on the crystal's structure and ground state.", "r²SCAN can give a metal moments that are too large, or that the real one lacks, and can choose the wrong order."], "caution": "Some of these results are doubtful; see the notes after them.", "values": {"anisotropy_constant_MJ_per_m3": -0.052, "anisotropy_energy_meV_per_magnetic_atom": -0.038, "easy_plane_at_right_angles_to": "c", "direction_is_clear_of_the_k_point_error": false, "spin_magnetisation_T": 0.23, "orbital_moments_μB": {"spins along c": {"Ni": 0.093, "Rh": 0.019}, "spins along [110]": {"Ni": 0.099, "Rh": 0.017}}}, "structure": {"cell": {"a": 4.368, "c": 6.172}, "sites": [["Ni", "1a", 0, 0, 0], ["Rh", "4i", 0, 0.5, 0.247], ["Zn", "1d", 0.5, 0.5, 0.5], ["In", "1b", 0, 0, 0.5], ["In", "1c", 0.5, 0.5, 0]], "relaxed_in": "r²SCAN", "starting_structure": "a calculated one from the Open Quantum Materials Database"}, "ground_state": {"method": "r²SCAN", "program": "dft", "energy_above_hull_meV_per_atom": 40, "magnetic_order": "ferromagnetic"}, "notes_on_the_results": {"notes": ["Spin–orbit coupling is added to the collinear state by second variation. In r²SCAN the spin moments within atomic spheres are Ni 1.19, Rh 0.34 μB. The magnetic atoms are taken to be those of Ni.", "The spins come out lying in the plane at right angles to c. Along c they cost 0.0383 meV per magnetic atom more, so K = −0.052 MJ/m³, to within about 0.041 from the k-points and how they are summed. K is too near its error, so which direction is easier isn't settled.", "In meV per magnetic atom, the energy along [110] less that along c is made of +0.0228 from spin–orbit coupling in second variation with smearing, −0.0596 from removing the smearing and −0.0014 from the dipolar fields between the atoms (without a sample's shape). Half the change in each element's spin–orbit energy is Ni +0.0547, Rh −0.0228, Zn −0.0036, In +0.0068. That splits what two elements cause together equally between them, and would add up to the first part if second order were exact. Here the shares add up to +0.0351, which is far from it, so they are at best a rough guide to which element causes the anisotropy.", "Orbital moments are means over a site's atoms, projected on orthogonalised (Löwdin) atomic orbitals, in second variation, and positive where parallel to the atom's spin.", "The anisotropy field 2|K|/M would be 0.57 T, but no field, magnetic hardness or energy product is given as a value, since K's sign isn't settled.", "The dipolar part is summed over the spin density of the run without spin–orbit coupling. It leaves out each atom's field on itself, taking an atom to be all the points that lie nearest to it. With touching spheres as the atoms, it would be −0.0015 meV per magnetic atom, in place of −0.0014.", "In its projected form, r²SCAN sees the spin density only along the direction that is being tested, so a tilt of the spins away from that direction has no exchange field.", "By the DFT code's own check, second variation's spin–orbit part may be off even in sign, through terms of higher order in the coupling or too coarse a k-mesh.", "The finest k-mesh has 3,456 points. The directions' energies are summed on it by tetrahedra, which have no smearing but converge more slowly with the k-mesh. The density, the spin and orbital moments and the elements' shares have a Gaussian smearing of 0.1 eV. The PAW data and the cutoff, of 528 eV, are the defaults of the DFT code."]}, "run_times": {"this_property": ["r²SCAN single point (8 atoms, 432 k-points, spin-polarised): 28 s on 4 vCPUs (Intel Xeon).", "NumPy and SciPy, dipolar sum over the spin density: 4 s on 4 vCPUs (Intel Xeon).", "r²SCAN single point with force-theorem magnetic anisotropy, continued from the converged state (8 atoms, 432 k-points, 3,456-point k-mesh for the non-self-consistent bands, spin-polarised): 3.9 min on 4 vCPUs (Intel Xeon).", "Together these used 18 vCPU-minutes."]}}